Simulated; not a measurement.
{"formula": "BaAg2S2", "space_group": "I4_1/amd", "property": "relaxed structure and formation energy", "method": {"name": "r²SCAN+rVV10", "program": "dft", "known_error": "On compounds with a large volume per atom in our tests, it missed measured formation enthalpies by 0.06 eV per atom and volumes by 1.7% on average. Its competing phases and elements may have used any of our builds. Put on one zero, their energies agreed within 0.13 meV per atom in nine of ten, but about one magnetic run in fifty ended in another state."}, "notes": ["A learned potential took the relaxation's first steps, and DFT finished it. No distortion of lower symmetry was looked for, except any that an order of spins or orbitals brings, so the crystal may be unstable against one.", "The hull is built from a list of measured and predicted phases of these elements, in the same method. Most of those were relaxed by a learned potential and then loosely by DFT, which in a few left the potential's cell as it was.", "In our tests the cohesive energies of 22 transition metals missed by 0.4 eV per atom on average, and a compound carries its elements' errors in proportion.", "The formation energy is relative to fcc Ag, bcc Ba and orthorhombic S₈.", "r²SCAN+rVV10 puts Cu's and Ag's filled d levels too high, so such a compound's gap is typically 0.6 to 1.1 eV too narrow, and can close."], "values": {"formation_energy_eV_per_atom": -1.053, "energy_above_hull_meV_per_atom": 15, "cohesive_energy_eV_per_atom": 4.0, "band_gap_eV": 2.38, "gap_is_direct": false, "least_direct_gap_eV": 2.45, "density_g_per_cm3": 5.3, "volume_Å3_per_atom": 26.12, "magnetic_order": "none", "dimensions_of_bonding": 3, "is_polar": false, "nearest_neighbours_Å": {"Ag–S": 2.37, "Ba–S": 3.11}, "neighbours": {"Ag": "2 S at 2.37 Å (180° apart) and 2 Ag at 3.17 Å", "Ba": "6 S (2 at 3.11 and 4 at 3.17 Å) [BaS₆ octahedron]", "S": "2 Ag at 2.37 Å (84° apart) and 3 Ba (1 at 3.11 and 2 at 3.17 Å)"}, "shortest_distances_of_other_pairs_Å": {"Ag–Ba": 3.9}, "lowest_mixture_of_other_formulas": [{"formula": "BaAg8S5", "space_group": "P2_1/m", "share_of_atoms": 0.7, "formation_energy_eV_per_atom": -0.47, "structure_is_from": "the Materials Project"}, {"formula": "BaS", "space_group": "Fm-3m", "share_of_atoms": 0.3, "formation_energy_eV_per_atom": -2.448, "structure_is_from": "the Materials Project"}], "energy_above_that_mixture_meV_per_atom": 11}, "measured": ["Measured on BaAg2S2 (P-3m1): volume 23.97 Å³/atom (diffraction)."], "structure": {"origin_choice": 2, "cell": {"a": 6.336, "c": 13.011}, "sites": [["Ag", "8c", 0, 0, 0], ["Ba", "4b", 0, 0.25, 0.375], ["S", "8e", 0, 0.25, 0.1359]], "relaxed_in": "r²SCAN+rVV10", "before_relaxation": {"source": "a guess, made by putting other elements into another crystal's structure, and relaxing or resizing it with learned potentials", "space_group": "I4_1/amd", "origin_choice": 2, "cell": {"a": 6.426, "c": 13.013}, "sites": [["Ag", "8c", 0, 0, 0], ["Ba", "4b", 0, 0.25, 0.375], ["S", "8e", 0, 0.25, 0.1346]]}}, "notes_on_the_results": {"notes": ["Through its 6 S, Ba shares edges with 4 Ba, and corners with 4 Ba (Ba–S–Ba 175°). That count leaves out Ag.", "The crystal lies 15 meV per atom above another structure of this formula, one from our own calculations in space group R-3. That structure has a formation energy of −1.068 eV per atom and 25.3 Å³ per atom, and is listed with 15 atoms in its primitive cell. On its own mesh of k-points, that structure's gap is 2.3 eV in r²SCAN+rVV10.", "Another structure of this formula, a measured one (COD 1509711) in space group P-3m1, lies 1 meV per atom below the crystal, which counts as a tie, and its volume is about 9% smaller.", "The relaxed crystal is itself among the listed phases, one built by analogy with a form of BaAu₂S₂.", "No moments survive from a start with parallel spins.", "The band gap is indirect, from Γ to the zone-boundary point k = (0, 0, 1). The least direct gap lies at the zone-boundary point k = (0, 0, 1). Here k is in the reciprocal axes of the conventional cell."]}, "run_times": {"relaxation_and_ground_state": ["The learned potential PET-MAD, first guess at the structure, which DFT may not use (10 atoms): 10 s on 4 vCPUs (AMD EPYC).", "r²SCAN+rVV10 single point, 2 runs (10 atoms): 10 s (147 k-points) and 11 s (32 k-points, spin-polarised) on 4 vCPUs (AMD EPYC).", "r²SCAN+rVV10 relaxation (10 atoms, 32 k-points, 5 steps): 10 s on 4 vCPUs (AMD EPYC).", "r²SCAN+rVV10 single point with band energies, 2 runs (10 atoms, 32 k-points): 8 s (bands at 6 k-points) and 13 s (bands at 40 k-points) on 4 vCPUs (AMD EPYC).", "Together these used 4.1 vCPU-minutes."]}}